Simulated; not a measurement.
{"formula": "C14H13BClF2N3O", "space_group": "P-1", "property": "band gap", "method": {"name": "HSE06, without phonons or spin–orbit coupling, but for the values that name the coupling", "program": "dft", "known_error": ""}, "notes": ["Coordinates of k are in the reciprocal axes of the conventional cell."], "structure": {"cell": {"a": 6.427, "b": 9.71, "c": 10.654, "alpha": 86.55, "beta": 80.08, "gamma": 88.62}, "sites": [["C", "2i", 0.0588, 0.2441, 0.4687], ["C", "2i", 0.0742, 0.342, 0.5574], ["C", "2i", 0.0797, 0.3339, 0.0657], ["C", "2i", 0.0839, 0.5319, 0.2511], ["C", "2i", 0.1016, 0.5388, 0.757], ["C", "2i", 0.1047, 0.6354, 0.8458], ["C", "2i", 0.0916, 0.6315, 0.3451], ["C", "2i", 0.1143, 0.8319, 0.0302], ["C", "2i", 0.147, 0.9147, 0.6132], ["C", "2i", 0.1922, 0.1085, 0.2938], ["C", "2i", 0.2289, 0.2054, 0.3748], ["C", "2i", 0.2615, 0.2203, 0.879], ["C", "2i", 0.2674, 0.4028, 0.0759], ["C", "2i", 0.2681, 0.498, 0.1661], ["H", "2i", 0.0832, 0.8995, 0.1089], ["H", "2i", 0.1658, 0.894, 0.9415], ["H", "2i", 0.2218, 0.3953, 0.5482], ["H", "2i", 0.2465, 0.5187, 0.6919], ["H", "2i", 0.2245, 0.1461, 0.8139], ["H", "2i", 0.2429, 0.7606, 0.0469], ["H", "2i", 0.2513, 0.6868, 0.8488], ["H", "2i", 0.3005, 0.9618, 0.6054], ["H", "2i", 0.3082, 0.3162, 0.8232], ["H", "2i", 0.3805, 0.2531, 0.3687], ["H", "2i", 0.3962, 0.181, 0.9211], ["H", "2i", 0.4134, 0.379, 0.0135], ["H", "2i", 0.4144, 0.547, 0.1741], ["B", "2i", 0.3329, 0.7581, 0.4438], ["O", "2i", 0.2713, 0.6999, 0.3332], ["N", "2i", 0.0073, 0.0447, 0.2984], ["N", "2i", 0.077, 0.2416, 0.9758], ["N", "2i", 0.1315, 0.8186, 0.5301], ["Cl", "2i", 0.3959, 0.0625, 0.1748], ["F", "2i", 0.4151, 0.6529, 0.5175], ["F", "2i", 0.4787, 0.8609, 0.4067]], "relaxed_in": "r²SCAN+rVV10", "starting_structure": "a measured one from the Crystallography Open Database"}, "values": {"band_gap_eV": 2.21, "gap_type": "indirect", "valence_top_at": "zone-boundary point k = (0, 0.5, 0.5)", "conduction_bottom_at": "zone-boundary point k = (0.5, 0, 0.5)", "least_direct_gap_eV": 2.31, "least_direct_gap_at": "zone-boundary point k = (0, 0, 0.5)", "band_gap_with_spin_orbit_eV": 2.21}, "ground_state": {"method": "r²SCAN+rVV10", "program": "dft", "energy_above_hull_meV_per_atom": 240, "band_gap_eV": 1.67, "magnetic_order": "none"}, "notes_on_the_results": {"notes": ["Spin–orbit coupling doesn't change the gap in r²SCAN on this structure, and so is taken not to change HSE06's.", "The remaining notes are on the crystal's structure and ground state.", "Its volume ends 9% smaller than in the measured structure from which it began. The calculation leaves out thermal and zero-point expansion."]}, "run_times": {"this_property": ["HSE06 single point with band energies (70 atoms, 18 k-points, bands at 6 k-points): 37 s on 32 vCPUs (Intel Xeon).", "r²SCAN single point, 2 runs (70 atoms): 9 s (18 k-points) and 46 s (60 k-points) on 16 vCPUs (Intel Xeon).", "r²SCAN single point with band energies, 3 runs (70 atoms, 18 k-points): from 12 s (bands at 15 k-points) to 1.9 min (bands at 96 k-points) on 16 vCPUs (Intel Xeon), summing to 2.8 min.", "r²SCAN+SOC single point with band energies (70 atoms, 18 k-points, with a search for the band edges over many further k-points): 29 s on 16 vCPUs (Intel Xeon).", "Together these used 86 vCPU-minutes.", "Of these, the runs added for a study of the band edges with spin–orbit coupling (methods run: r²SCAN, r²SCAN+SOC) used 66 vCPU-minutes.", "A calculation may also rest on runs that weren't added for it."]}}